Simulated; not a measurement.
{"formula": "Ba2SrWO6", "space_group": "C2/m", "property": "point defect", "of": {"defect": "O vacancy", "site": ["O", "8j", 0.0404, 0.2749, 0.3233]}, "method": {"name": "DD-RSH-CAM supercell at one k-point, with the atoms held where r²SCAN left them after a search in PBEsol, and corrected for its size, with a higher spin's energy counted from its closed shell's by a second code", "program": "VASP 6.6.1, with our DFT code for the band gap and the permittivities, our DFT code for the energy of a higher spin against its closed shell, and pydefect 0.10.1 for the correction", "known_error": "Seven anion vacancies' levels were 0.2 eV from measured ones on average. None of those checks against measurement had a state whose energy was counted from its closed shell's by a second code, as one is here."}, "notes": ["The remaining notes are on the crystal's structure and ground state.", "In a wide-gap oxide of Ti, V, Nb, Ta, Mo or W, the gap in r²SCAN is typically 0 to 15% below the measured edge of absorption, by our tests."], "caution": "Some of these results are doubtful; see the notes after them.", "values": {"host_band_gap_eV": 5.61, "stable_charges": [2, 1, 0], "further_charges_may_be_stable": true, "transition_levels": [{"charges": "+2/+1", "above_valence_band_eV": 4.56, "below_conduction_band_eV": 1.05}, {"charges": "+1/0", "above_valence_band_eV": 4.72, "below_conduction_band_eV": 0.89}]}, "structure": {"cell": {"a": 10.444, "b": 6.036, "c": 6.138, "beta": 125.03}, "sites": [["Ba", "4i", 0.2477, 0, 0.7409], ["Sr", "2a", 0, 0, 0], ["W", "2d", 0, 0.5, 0.5], ["O", "4i", 0.2815, 0, 0.2089], ["O", "8j", 0.0404, 0.2749, 0.3233]], "relaxed_in": "r²SCAN", "starting_structure": "a calculated one from the Materials Project"}, "ground_state": {"method": "r²SCAN", "program": "our DFT code", "energy_above_hull_meV_per_atom": 0, "magnetic_order": "none"}, "notes_on_the_results": {"notes": ["Charges from +2 to 0 were calculated, in a supercell of 60 atoms whose images lie 10.4 Å apart. There, at one mean-value k-point, away from Γ, VASP relaxed six defect structures with PBEsol, and then, with r²SCAN, the best at each charge that the defect held. A relaxation stops, often at its first step in the second functional, once it is predicted to gain under 4 meV more in the first or 8 meV in the second, and that gain is counted. One that runs out of steps may have up to 50 meV left. The size correction (after Kumagai and Oba) uses a static permittivity of 19 to 31 by axis. Of two sites it is on the one that is lowest at a charge of +2, by 0.06 eV in PBEsol. Its other charges were started only there, and on another site its levels may differ.", "VASP then ran DD-RSH-CAM on four of the defect's structures and on the perfect cell, with the atoms held. Those are the states that were stable in r²SCAN or might become so, and the hybrid hasn't tested any other charge. The valence-band top is the perfect cell's highest level, moved by r²SCAN's step from its k-point to the true top, and the gap of 5.6 eV is DD-RSH-CAM's by our DFT code. These values leave out spin–orbit coupling, which narrows the ground state's gap by 0.02 eV. DD-RSH-CAM's share of exact exchange falls from 100% at short range to 24% at long range, which is the inverse of the crystal's electronic permittivity, and is half way between at 0.3 Å. Where a band edge is made of d levels whose shell isn't full, DD-RSH-CAM's gap can be far too wide: by 1 to 3 eV in the monoxides from MnO to NiO (Liu et al., 2020, J. Phys.: Condens. Matter 32, 015502). In our tests it is 0.7 eV too wide in TiO₂, whose shell is empty, and in LiCoO₂, whose cobalt has no moment, it is 6.5 eV where HSE06 gives 4.2.", "As the Fermi level rises through the gap, the defect's charge goes from +2 to +1, then 0. (+2/+1) lies 4.56 eV above the valence-band top and 1.05 eV below the conduction-band bottom. (+1/0) lies 4.72 eV above the valence-band top and 0.89 eV below the conduction-band bottom. No negative state was found to be stable in the gap.", "Counting from the valence-band top, the study from r²SCAN's energies, in HSE06's gap of 4.3 eV, has (+2/+1) at 3.43 eV; (+1/0) not settled. That puts (+2/+1) 0.86 eV below HSE06's conduction-band bottom. That study's energy at a charge of +1 isn't plain r²SCAN's, whose self-interaction tends to spread a carrier. The trapped electron's energy is taken from its orbital, as calculated in the same structure without that carrier.", "At a charge of +2, its nearest W (at first 1.93 Å away) moves about 0.05 Å outwards. At a charge of +1, with one unpaired electron and 85% of the atoms' spin on one W, its nearest W (at first 1.93 Å away) moves about 0.15 Å outwards. At a charge of 0, with two unpaired electrons and 52% of the atoms' spin on one W, its nearest W (at first 1.93 Å away) moves by under 0.05 Å on average.", "Where a closed shell's last filled and first empty orbitals lay close in energy and were at least partly localised, our DFT code relaxed it in r²SCAN both without spin and as a triplet. For the charge of 0, where they lay 0.58 eV apart, the triplet was then relaxed in VASP too, and there it lies 0.15 eV lower than the closed shell, and so takes its place. Our DFT code then ran DD-RSH-CAM on both spins, each held at its own structure in r²SCAN. The higher spin's energy is VASP's for the closed shell plus our DFT code's difference, and its atoms' spins are our DFT code's, by Hirshfeld's partition. In DD-RSH-CAM the triplet at 0 is 0.34 eV lower than the closed shell, and takes its place. No state with opposed spins and no net moment was sought.", "With self-interaction taken out, the study in r²SCAN traps an electron 0.86 eV from the conduction-band bottom, at a charge of +1. Methods can differ by half an eV or more on such a carrier, even on one structure.", "No run was made at a negative charge, since the search stops where PBEsol shows no level of the defect's own for more electrons, so such a state isn't ruled out.", "Each charge's spin was chosen at a k-point that splits degenerate levels, and in PBEsol unless another came close there or a triplet was run as above, so a higher one may be the true one.", "The charge +1 is stable by only 0.08 eV, which is within this method's error, so it may not be stable at all."]}, "run_times": {"this_property": ["Our DFT code, r²SCAN DFPT permittivity and Born charges with their ground state (10 atoms, 4×4×4 k-mesh, further k-points of its own for the field's response): 11 s on 16 vCPUs (AMD EPYC).", "Our DFT code, RPA@r²SCAN dielectric matrix at one q-point with its ground state (10 atoms, 4 k-points, 661 empty bands, 150 eV screening cutoff): 12 s on 16 vCPUs (AMD EPYC).", "Our DFT code, DD-RSH-CAM single point (10 atoms, 3×3×3 k-mesh): 19 s on 16 vCPUs (Intel Xeon 6975P-C).", "Our DFT code, DD-RSH-CAM's screened stand-in single point with band energies (10 atoms, 3×3×3 k-mesh, bands at 5 k-points): 45 s on 16 vCPUs (AMD EPYC).", "Our DFT code, r²SCAN single point (10 atoms, 4×4×4 k-mesh): 9 s on 4 vCPUs (AMD EPYC).", "Our DFT code, HSE06 single point with band energies (10 atoms, 3×3×3 k-mesh, bands at 5 k-points): 32 s on 16 vCPUs (AMD EPYC).", "Our DFT code, r²SCAN single point with band energies (10 atoms, 5×5×5 k-mesh, bands at 4 k-points): 13 s on 4 vCPUs (AMD EPYC).", "Our DFT code, r²SCAN DFPT Γ-point phonons, permittivity and Born charges with their ground state (10 atoms, 4×4×4 k-mesh, further k-points of its own for the field's response): 24 s on 16 vCPUs (AMD EPYC).", "pydefect, finite-size charge corrections, 13 runs: 2 to 4 s each on 4 vCPUs, summing to 31 s.", "Our DFT code, r²SCAN relaxation of a supercell's atoms, to compare its spins, 2 runs (59 atoms, 1 k-point): 72 s (4 steps) and 6.1 min (spin-polarised, 9 steps) on 4 vCPUs (Intel Xeon).", "Our DFT code, DD-RSH-CAM single point of a supercell, to compare its spins, 2 runs (59 atoms, 1 k-point): 8.0 min and 16 min (spin-polarised) on 4 vCPUs (Intel Xeon).", "Its runs, timed or not, include those on the perfect crystal, and the semilocal search for the defect's structures."]}}